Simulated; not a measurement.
{"formula": "La3TaO7", "space_group": "P-1", "property": "quasiparticle band gap", "method": {"name": "G₀W₀ from r²SCAN, without phonons or spin–orbit coupling, but for the values that name the coupling", "program": "dft", "known_error": "In our tests on 47 oxides of early transition metals, G₀W₀ from r²SCAN was nearly always too wide: by 0.3 eV on average against ten band gaps, and by 1.2 against 37 edges of absorption. With Ti, V or Cr that is probably partly because our basis is incomplete."}, "notes": ["r²SCAN puts the empty f levels of La among the d levels and mixes the two, which GW on fixed orbitals can't undo. Where those states form the conduction bottom, the gap can come out too wide. In our tests on eleven such crystals, a start from HSE06 gave from 0.7 eV less to 0.5 more than one from r²SCAN, and 0.2 less in the median, where in other wide gaps it gives 0.2 to 0.5 more.", "For the gap with spin–orbit coupling, each band edge is moved as the coupling moves it in r²SCAN.", "Excitons absorb light below this gap: by some tens of meV in a covalent semiconductor, by up to several tenths of an eV in an oxide, and by 1 to 4 eV where molecular ions or separate groups, such as NO₂⁻ or VO₄³⁻, hold them.", "The DFT code gives the quasiparticle levels, and our own scripts extrapolate them in plane waves and k-points and interpolate them onto a denser mesh of k-points.", "Coordinates of k are in the reciprocal axes of the conventional cell."], "structure": {"cell": {"a": 6.676, "b": 6.736, "c": 7.867, "alpha": 73.07, "beta": 89.94, "gamma": 83.23}, "sites": [["La", "2i", 0.2541, 0.4673, 0.3861], ["La", "2i", 0.2564, 0.4738, 0.8802], ["La", "2i", 0.4563, 0.9923, 0.2507], ["Ta", "1a", 0, 0, 0], ["Ta", "1b", 0, 0, 0.5], ["O", "2i", 0.0602, 0.9839, 0.2545], ["O", "2i", 0.0785, 0.6875, 0.0667], ["O", "2i", 0.079, 0.6864, 0.5893], ["O", "2i", 0.2804, 0.0662, 0.9556], ["O", "2i", 0.2797, 0.068, 0.5109], ["O", "2i", 0.4377, 0.3534, 0.1622], ["O", "2i", 0.4496, 0.3666, 0.6586]], "relaxed_in": "r²SCAN", "starting_structure": "a guess, made by putting other elements into another crystal's structure, and relaxing or resizing it with learned potentials"}, "values": {"band_gap_eV": 5.73, "gap_type": "indirect, but nearly direct", "valence_top_at": "near k = (0.27, 0.02, 0.03)", "conduction_bottom_at": "zone-boundary point k = (0.5, 0, 0)", "least_direct_gap_eV": 5.75, "least_direct_gap_at": "zone-boundary point k = (0.5, 0, 0)", "numerical_error_eV": 0.07, "quasiparticle_weight_at_valence_top": 0.76, "quasiparticle_weight_at_conduction_bottom": 0.8, "gap_between_the_same_states_in_r²SCAN_eV": 4.11, "gap_between_the_same_states_with_bare_exchange_eV": 14.3, "band_gap_with_spin_orbit_eV": 5.69, "least_direct_gap_with_spin_orbit_eV": 5.71}, "measured": ["Measured on La3TaO7 (orthorhombic weberite, Cmcm): band gap 4.6 eV."], "ground_state": {"method": "r²SCAN", "program": "dft", "energy_above_hull_meV_per_atom": 9, "band_gap_eV": 4.11, "band_gap_with_spin_orbit_eV": 4.07, "magnetic_order": "none"}, "notes_on_the_results": {"notes": ["At their nearest, the two edges' k-points lie 0.22 Å⁻¹ apart.", "Other k-points, in another valley or along a flat band, lie so near an edge in energy that whether the gap is direct is too close to tell. Taken at face value, the valence band is 0.02 eV lower at Γ than at a point near k = (0.27, 0.02, 0.03), and the conduction band is 0.01 eV higher at a point near k = (0.22, −0.06, 0.01) than at the zone-boundary point k = (0.5, 0, 0).", "On 18 k-points, with the screening and the empty bands cut off at 100 eV, G₀W₀'s gap is an unconverged 5.45 eV. Extrapolating the mesh, from 8 and 18 points, changes that by 0.00 eV. Extrapolating the basis, by runs with harder PAW files and cutoffs of up to 260 eV on a coarser mesh, and by a remainder that is fitted to higher cutoffs in small cells, changes it by +0.29 eV. An edge lies between the mesh's points, where the correction is interpolated. The numerical error is about ±0.07 eV, mostly from the basis.", "The remaining notes are on the crystal's structure and ground state.", "The crystal lies 9 meV per atom above another structure of this formula, one from the Materials Project in space group Cmcm."]}, "run_times": {"this_property": ["G₀W₀@r²SCAN quasiparticle energies with their ground state, 3 runs (22 atoms): from 20 s (8 k-points, 851 bands, 100 eV screening cutoff) to 2.6 min (2 k-points, 3,300 bands, 260 eV screening cutoff) on 16 vCPUs (Intel Xeon), summing to 4.6 min.", "G₀W₀@r²SCAN quasiparticle energies with their ground state, 3 runs (22 atoms, 2 k-points): from 27 s (851 bands, 100 eV screening cutoff) to 2.8 min (1,719 bands, 165 eV screening cutoff) on 4 vCPUs (Intel Xeon), summing to 4.0 min.", "r²SCAN single point with band energies (22 atoms, 36 k-points, bands at 10 k-points): 8 s on 16 vCPUs (Intel Xeon).", "r²SCAN single point with band energies (22 atoms, 36 k-points, bands at 2 k-points): 16 s on 4 vCPUs (Intel Xeon).", "r²SCAN+SOC single point with band energies (22 atoms, 36 k-points, with a search for the band edges over many further k-points): 51 s on 16 vCPUs (Intel Xeon).", "Together these used 1.8 vCPU-hours."]}}